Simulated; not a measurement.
{"series": "Adatoms on Cu(111) under 3% of biaxial tension", "what_changes": "the adatom", "about": "These values are gathered from the members' own records, and the series may have further members that aren't given here. A pair of members is compared in the methods that have both. The methods disagree on it if two put it in opposite orders, each by more than any stated margin, and it's otherwise too close to tell if one is within that margin. Signs are counted likewise. A percentage is null where the mean size is within the margin. Agreement between methods doesn't show that they're right.", "quantities": [{"quantity": "barrier for hopping, in the easiest direction, in eV", "methods_and_checks": ["Plane-wave PAW in the DFT code. Sites and paths were searched on a learned potential that was corrected to each member's first method, and were converged in every semilocal one, while any hybrid's values are single points. A barrier for hopping is the highest saddle on the lowest route that was found from the adatom's lowest site to a copy of it, less that site's energy. On flat faces, mostly of metals, r²SCAN+rVV10's barriers have a median error of 26% against 87 measurements, which misses our mark of 20%. No strained, capped, alloyed or partly covered metal was among them."], "members": [{"member": "Al", "r²SCAN+rVV10": 0.041, "PBEsol": 0.041, "RPBE": 0.036}, {"member": "Ti", "r²SCAN+rVV10": 0.013, "PBEsol": 0.025, "RPBE": 0.012}, {"member": "Mn", "r²SCAN+rVV10": 0.03, "PBEsol": 0.03, "RPBE": 0.028}, {"member": "Co", "r²SCAN+rVV10": 0.044, "PBEsol": 0.051, "RPBE": 0.046}, {"member": "Ni", "r²SCAN+rVV10": 0.058, "PBEsol": 0.058, "RPBE": 0.045}, {"member": "Cu", "r²SCAN+rVV10": 0.065, "PBEsol": 0.066, "RPBE": 0.059}, {"member": "Mo", "r²SCAN+rVV10": 0.025, "PBEsol": 0.018, "RPBE": 0.018}, {"member": "Ru", "r²SCAN+rVV10": 0.028, "PBEsol": 0.016, "RPBE": 0.016}, {"member": "Ag", "r²SCAN+rVV10": 0.051, "PBEsol": 0.053, "RPBE": 0.044}, {"member": "Ta", "r²SCAN+rVV10": 0.051, "PBEsol": 0.07, "RPBE": 0.063}, {"member": "W", "r²SCAN+rVV10": 0.018, "PBEsol": 0.026, "RPBE": 0.02}, {"member": "Ir", "note": "Its own record lists a doubt.", "r²SCAN+rVV10": 0.023, "PBEsol": 0.09, "RPBE": 0.081}, {"member": "Pt", "r²SCAN+rVV10": 0.068, "PBEsol": 0.066, "RPBE": 0.053}, {"member": "Au", "r²SCAN+rVV10": 0.075, "PBEsol": 0.075, "RPBE": 0.072}], "agreement": {"margin": 0.02, "all methods": {"on_each_member's_sign": {"agree": 10, "disagree": 0, "too_close_to_tell": 4}, "on_each_pair's_order": {"agree": 34, "disagree": 5, "too_close_to_tell": 52}}, "PBEsol against r²SCAN+rVV10": {"on_each_member's_sign": {"agree": 10, "disagree": 0, "too_close_to_tell": 4}, "on_each_pair's_order": {"agree": 37, "disagree": 5, "too_close_to_tell": 49}, "mean_difference": 0.00679, "mean_absolute_difference_as_percent_of_the_mean_size": 23.2, "mean_absolute_difference_in_changes_between_members_as_percent_of_their_mean_size": 71.6}, "RPBE against r²SCAN+rVV10": {"on_each_member's_sign": {"agree": 10, "disagree": 0, "too_close_to_tell": 4}, "on_each_pair's_order": {"agree": 35, "disagree": 5, "too_close_to_tell": 51}, "mean_difference": 0.000214, "mean_absolute_difference_as_percent_of_the_mean_size": 24.6, "mean_absolute_difference_in_changes_between_members_as_percent_of_their_mean_size": 67.9}}}, {"quantity": "adsorption energy, in eV", "methods_and_checks": ["Plane-wave PAW in the DFT code. Sites and paths were searched on a learned potential that was corrected to each member's first method, and were converged in every semilocal one, while any hybrid's values are single points. An adsorption energy is from the clean slab and the free atom, and is negative where the atom binds. Against 26 measured adsorption energies of metal atoms, nearly all on metals, r²SCAN+rVV10's median error is 26% (0.53 eV; always guessing the measured median gives 15%), and it binds too strongly in 21. That misses our mark of 10%."], "members": [{"member": "Al", "r²SCAN+rVV10": -3.319, "PBEsol": -3.393, "RPBE": -2.599}, {"member": "Ti", "r²SCAN+rVV10": -3.356, "PBEsol": -3.823, "RPBE": -2.859}, {"member": "Mn", "r²SCAN+rVV10": -2.696, "PBEsol": -2.862, "RPBE": -1.999}, {"member": "Co", "r²SCAN+rVV10": -3.111, "PBEsol": -3.305, "RPBE": -2.347}, {"member": "Ni", "r²SCAN+rVV10": -3.104, "PBEsol": -3.582, "RPBE": -2.533}, {"member": "Cu", "r²SCAN+rVV10": -3.146, "PBEsol": -3.092, "RPBE": -2.281}, {"member": "Mo", "r²SCAN+rVV10": -2.488, "PBEsol": -2.845, "RPBE": -1.961}, {"member": "Ru", "r²SCAN+rVV10": -3.45, "PBEsol": -3.884, "RPBE": -2.704}, {"member": "Ag", "r²SCAN+rVV10": -2.684, "PBEsol": -2.6, "RPBE": -1.786}, {"member": "Ta", "r²SCAN+rVV10": -4.112, "PBEsol": -4.623, "RPBE": -3.327}, {"member": "W", "r²SCAN+rVV10": -3.146, "PBEsol": -3.639, "RPBE": -2.602}, {"member": "Ir", "note": "Its own record lists a doubt.", "r²SCAN+rVV10": -4.238, "PBEsol": -4.937, "RPBE": -3.609}, {"member": "Pt", "r²SCAN+rVV10": -4.777, "PBEsol": -4.965, "RPBE": -3.857}, {"member": "Au", "r²SCAN+rVV10": -3.492, "PBEsol": -3.365, "RPBE": -2.464}], "agreement": {"margin": 0.02, "all methods": {"on_each_member's_sign": {"agree": 14, "disagree": 0}, "on_each_pair's_order": {"agree": 76, "disagree": 11, "too_close_to_tell": 4}}, "PBEsol against r²SCAN+rVV10": {"on_each_member's_sign": {"agree": 14, "disagree": 0}, "on_each_pair's_order": {"agree": 77, "disagree": 10, "too_close_to_tell": 4}, "mean_difference": -0.271, "mean_absolute_difference_as_percent_of_the_mean_size": 9.2, "mean_absolute_difference_in_changes_between_members_as_percent_of_their_mean_size": 42.3}, "RPBE against r²SCAN+rVV10": {"on_each_member's_sign": {"agree": 14, "disagree": 0}, "on_each_pair's_order": {"agree": 78, "disagree": 9, "too_close_to_tell": 4}, "mean_difference": 0.728, "mean_absolute_difference_as_percent_of_the_mean_size": 21.6, "mean_absolute_difference_in_changes_between_members_as_percent_of_their_mean_size": 27.0}}}]}